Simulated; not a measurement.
{"formula": "Mn2CoSn", "space_group": "Imm2", "property": "plasma frequency and Fermi velocity", "method": {"name": "r²SCAN", "program": "The DFT code and BoltzTraP2 26.3.1", "known_error": "In our tests on 28 metals, its plasma frequencies missed the measured ones by 13% in the median and were mostly too high, most of all in the magnets Fe and FeSn, at 1.7 and 2.6 times the measured."}, "notes": ["BoltzTraP2 interpolated the bands from 720 irreducible k-points. The sums over the Fermi surface are at 300 K, without spin–orbit coupling. The plasma frequency is Drude's, unscreened. All electrons are taken to have one mean free path λ, which isn't calculated. Correlations that make electrons heavier are left out.", "These are the figures of the magnetic order that is given, and can change much with that order.", "The remaining notes are on the crystal's structure and ground state.", "r²SCAN puts the magnetic metals Cr, Fe and Co too low in energy beside many of their compounds, so one that has been made can seem unstable, most of all where that element is among its competing phases.", "r²SCAN can give a metal moments that are too large, or that the real one lacks, and can choose the wrong order.", "r²SCAN's large moments on Mn made several metals' volumes over 5% too large in our tests."], "caution": "The crystal's structure or ground state is in some doubt; see the notes after the results.", "structure": {"cell": {"a": 3.534, "b": 4.172, "c": 8.183}, "sites": [["Mn", "2a", 0, 0, 0], ["Mn", "2b", 0, 0.5, 0.2531], ["Co", "2a", 0, 0, 0.5149], ["Sn", "2b", 0, 0.5, 0.7606]], "relaxed_in": "r²SCAN", "starting_structure": "a calculated one from the Materials Project"}, "values": {"plasma_frequency_eV": 2.5, "rms_fermi_velocity_1e5_m_per_s": 2.43, "resistivity_times_mean_free_path_1e-16_ohm_m2": 21.4, "lowest_plasma_frequency_eV": 1.29, "highest_plasma_frequency_eV": 3.3, "resistivity_times_mean_free_path_along_best_axis_1e-16_ohm_m2": 13.0, "resistivity_times_mean_free_path_along_worst_axis_1e-16_ohm_m2": 55.7}, "ground_state": {"method": "r²SCAN", "program": "dft", "energy_above_hull_meV_per_atom": 76, "magnetic_order": "antiferromagnetic"}, "notes_on_the_results": {"notes": ["The plasma frequency is 3.30 eV along b, 2.49 along a and 1.29 along c, with a root mean square of 2.50.", "The resistivity times λ is 13.0 × 10⁻¹⁶ Ω m² along b, 21.8 along a and 55.7 along c, with a harmonic mean of 21.4.", "The remaining notes are on the crystal's structure and ground state.", "The crystal's relaxation began in space group F-43m with 4 atoms in the primitive cell, and didn't keep that symmetry.", "Against the structure on which the magnetic orders were first compared, the lowest one's relaxation strains the crystal by up to 26.3% and shifts atoms by up to 0.05 Å."]}, "run_times": {"this_property": ["r²SCAN single point with band energies, 5 runs (8 atoms, 672 k-points, spin-polarised): from 40 s (bands at 115 k-points) to 2.4 min (bands at 294 k-points) on 16 vCPUs, summing to 7.7 min.", "BoltzTraP2, band interpolation and Boltzmann transport, 3 runs (8 atoms): from 4 s (10 bands, 115 irreducible k-points) to 7 s (12 bands, 720 irreducible k-points) on 4 vCPUs (Intel Xeon), summing to 17 s.", "Together these used 2.1 vCPU-hours."]}}